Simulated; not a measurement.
{"formula": "Mg2In2S5", "space_group": "P-3m1", "property": "Bader charges", "method": {"name": "r²SCAN+rVV10, with Bader's analysis of the density", "program": "our DFT code", "known_error": "In our tests on over 100 crystals, our DFT code's and VASP's mean charges of an element differed by 0.01 e in the median, and by about 0.3 e at most, in perchlorates, where our DFT code's match a calculation with all the electrons."}, "notes": ["Sites are numbered by element in the order of the structure's list, and are given only where an element's atoms differ by 0.05 e or more.", "A Bader charge is not an oxidation state: in a salt it's usually smaller, and in an alloy it also counts how the atoms share the space.", "Our own script averages the atoms' charges, and gives any maximum of the density on a bond between two like atoms of a non-metal or metalloid to those atoms.", "The remaining notes are on the crystal's structure and ground state.", "The gap in r²SCAN+rVV10 is typically 20 to 30% too narrow, by our tests."], "structure": {"cell": {"a": 3.844, "c": 15.646}, "sites": [["Mg", "2d", "1/3", "2/3", 0.0952], ["In", "2d", "1/3", "2/3", 0.6711], ["S", "1a", 0, 0, 0], ["S", "2d", "1/3", "2/3", 0.4025], ["S", "2d", "1/3", "2/3", 0.8229]], "relaxed_in": "r²SCAN+rVV10", "starting_structure": "a calculated one, made by putting other elements into a structure from the Materials Project or the Crystallography Open Database and relaxing it with the learned potential PET-OMat"}, "values": {"mean_charges_e": {"Mg": 1.71, "In": 1.31, "S": -1.21}, "charges_of_unlike_sites_e": {"S1": -1.66, "S2": -0.9, "S3": -1.29}, "mean_basin_volumes_Å3": {"Mg": 5.8, "In": 18.4, "S": 30.4}}, "ground_state": {"method": "r²SCAN+rVV10", "program": "our DFT code", "energy_above_hull_meV_per_atom": 41, "magnetic_order": "none"}, "run_times": {"this_property": ["Our DFT code, r²SCAN+rVV10 single point with Bader charges (9 atoms, 225 k-points): 17 s on 4 vCPUs (AMD EPYC)."]}}